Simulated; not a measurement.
{"series": "Selective deposition: a layer of each inhibitor on hydroxylated hexagonal La₂O₃(0001), with 10.0 OH per nm²", "what_changes": "the inhibitor", "about": "These values are gathered from the members' own records, and the series may have further members that aren't given here. A pair of members is compared in the methods that have both. The methods disagree on it if two put it in opposite orders, each by more than any stated margin, and it's otherwise too close to tell if one is within that margin. Signs are counted likewise. A percentage is null where the mean size is within the margin. Agreement between methods doesn't show that they're right.", "quantities": [{"quantity": "the energy of adding the first molecule, in eV", "methods_and_checks": ["Plane-wave PAW DFT on slabs in the DFT code, with no zero-point terms. Learned potentials proposed the packings, r²SCAN+rVV10 relaxed them, and any other method is a single point on those. Each energy is that of its own equation, and the full layer is by our own criterion. A lower packing may exist. This method's transition states missed our check against measurements: r²SCAN+rVV10 put 18 of 19, mostly of small molecules on silicon and metals, lower against the gas than experiments do, and was off by 0.38 eV on average (76% of their mean size, or 3.7 decades in a rate at 250 °C), and rev-vdW-DF2 by 0.30 eV (59%). A second check judged r²SCAN+rVV10's mean errors by pass marks that we fixed beforehand. Its measurements are mostly of small molecules, and its desorptions mostly of weakly bound ones, near 200 K. The 55 free-energy barriers to desorption from metals were 22% off, mostly too high, which passes, but is no better than guessing one value for all (rev-vdW-DF2 was 30% off, mostly too low, and misses). Without Au and Ag r²SCAN+rVV10's error is 32%, which would miss. The 31 on bare oxides and graphite were 18% off, which passes (rev-vdW-DF2 was 29% off, and misses). The 20 prefactors of desorption were 1.5 decades off, mostly too high, which only just passes, but is no better than guessing one value for all. The 16 free-energy barriers to a first reaction on metals were 26% off, mostly too low, which misses (rev-vdW-DF2 was 26% off, mostly too low, and misses). The 14 free-energy barriers to a layer's decomposition on metals were 51% off, mostly too high, which misses, and is no better than guessing one value for all (rev-vdW-DF2 was 50% off, and misses). The worst was four times too high, in a perfect layer that left its fragments no free site, and 3 more layers gave no value. The 10 chances that a precursor reacts at a collision were 4.2 decades off, too high in 8, which misses, and is no better than guessing one value for all (rev-vdW-DF2 was 4.0 decades off, too high in 8, and misses). About half of those references are our estimates from the dose that saturates a face, whereas the calculation is for its best site. The 12 chances that H₂ or CH₄ reacts at a collision with a metal were 1.6 decades off, too high in 12, which passes (rev-vdW-DF2 was 1.0 decades off, too high in 10, and passes). The 43 full layers' densities were 27% off, which misses. On metals the outcome was right for 42 of 43 molecules that react on heating, and 18 of 27 that leave whole, which misses. Another 5 of its slowest cases hadn't ended. No rate was checked for a precursor of Mo, Ru or Hf, on a native oxide, or for any precursor on a layer. These are calculated steps on ideal slabs, and no forecast of whether or where a film grows, even where the methods agree. A rule that we built on such steps called 22 of 50 published cases of selective deposition rightly (44%), where always saying “no selectivity” gets 25."], "members": [{"member": "BuSH [butanethiol]", "note": "BuSH + OH* → C₄H₉S* + H₂O, up to 5.8 per nm².", "r²SCAN+rVV10": -0.49, "rev-vdW-DF2": -0.37, "optB88-vdW": -0.43, "HSE06-D3(BJ)": -0.83, "ωB97M-V": -0.54}, {"member": "SiMe₃(NMe₂) [(dimethylamino)trimethylsilane]", "note": "SiMe₃(NMe₂) + H* → SiC₃H₉* + C₂H₇N, up to 2.5 per nm². Its own record lists a doubt.", "r²SCAN+rVV10": -1.13, "rev-vdW-DF2": -1.0, "optB88-vdW": -1.15, "HSE06-D3(BJ)": -1.33, "ωB97M-V": -1.15}, {"member": "aniline", "note": "aniline + OH* → C₆H₆N* + H₂O, up to 3.3 per nm². Its own record lists a doubt.", "r²SCAN+rVV10": 0.17, "rev-vdW-DF2": 0.25, "optB88-vdW": 0.14, "HSE06-D3(BJ)": -0.07, "ωB97M-V": 0.16}], "agreement": {"margin": 0.03, "all methods": {"on_each_member's_sign": {"agree": 2, "disagree": 1}, "on_each_pair's_order": {"agree": 3, "disagree": 0}}, "rev-vdW-DF2 against r²SCAN+rVV10": {"on_each_member's_sign": {"agree": 3, "disagree": 0}, "on_each_pair's_order": {"agree": 3, "disagree": 0}, "mean_difference": 0.11, "mean_absolute_difference_as_percent_of_the_mean_size": 18.4, "mean_absolute_difference_in_changes_between_members_as_percent_of_their_mean_size": 3.8}, "optB88-vdW against r²SCAN+rVV10": {"on_each_member's_sign": {"agree": 3, "disagree": 0}, "on_each_pair's_order": {"agree": 3, "disagree": 0}, "mean_difference": 0.00333, "mean_absolute_difference_as_percent_of_the_mean_size": 6.1, "mean_absolute_difference_in_changes_between_members_as_percent_of_their_mean_size": 6.9}, "HSE06-D3(BJ) against r²SCAN+rVV10": {"on_each_member's_sign": {"agree": 2, "disagree": 1}, "on_each_pair's_order": {"agree": 3, "disagree": 0}, "mean_difference": -0.26, "mean_absolute_difference_as_percent_of_the_mean_size": 43.6, "mean_absolute_difference_in_changes_between_members_as_percent_of_their_mean_size": 10.8}, "ωB97M-V against r²SCAN+rVV10": {"on_each_member's_sign": {"agree": 3, "disagree": 0}, "on_each_pair's_order": {"agree": 3, "disagree": 0}, "mean_difference": -0.0267, "mean_absolute_difference_as_percent_of_the_mean_size": 4.5, "mean_absolute_difference_in_changes_between_members_as_percent_of_their_mean_size": 3.1}}}, {"quantity": "the mean energy of adding a molecule, up to the full layer, in eV", "methods_and_checks": ["Plane-wave PAW DFT on slabs in the DFT code, with no zero-point terms. Learned potentials proposed the packings, r²SCAN+rVV10 relaxed them, and any other method is a single point on those. Each energy is that of its own equation, and the full layer is by our own criterion. A lower packing may exist. This method's transition states missed our check against measurements: r²SCAN+rVV10 put 18 of 19, mostly of small molecules on silicon and metals, lower against the gas than experiments do, and was off by 0.38 eV on average (76% of their mean size, or 3.7 decades in a rate at 250 °C), and rev-vdW-DF2 by 0.30 eV (59%). A second check judged r²SCAN+rVV10's mean errors by pass marks that we fixed beforehand. Its measurements are mostly of small molecules, and its desorptions mostly of weakly bound ones, near 200 K. The 55 free-energy barriers to desorption from metals were 22% off, mostly too high, which passes, but is no better than guessing one value for all (rev-vdW-DF2 was 30% off, mostly too low, and misses). Without Au and Ag r²SCAN+rVV10's error is 32%, which would miss. The 31 on bare oxides and graphite were 18% off, which passes (rev-vdW-DF2 was 29% off, and misses). The 20 prefactors of desorption were 1.5 decades off, mostly too high, which only just passes, but is no better than guessing one value for all. The 16 free-energy barriers to a first reaction on metals were 26% off, mostly too low, which misses (rev-vdW-DF2 was 26% off, mostly too low, and misses). The 14 free-energy barriers to a layer's decomposition on metals were 51% off, mostly too high, which misses, and is no better than guessing one value for all (rev-vdW-DF2 was 50% off, and misses). The worst was four times too high, in a perfect layer that left its fragments no free site, and 3 more layers gave no value. The 10 chances that a precursor reacts at a collision were 4.2 decades off, too high in 8, which misses, and is no better than guessing one value for all (rev-vdW-DF2 was 4.0 decades off, too high in 8, and misses). About half of those references are our estimates from the dose that saturates a face, whereas the calculation is for its best site. The 12 chances that H₂ or CH₄ reacts at a collision with a metal were 1.6 decades off, too high in 12, which passes (rev-vdW-DF2 was 1.0 decades off, too high in 10, and passes). The 43 full layers' densities were 27% off, which misses. On metals the outcome was right for 42 of 43 molecules that react on heating, and 18 of 27 that leave whole, which misses. Another 5 of its slowest cases hadn't ended. No rate was checked for a precursor of Mo, Ru or Hf, on a native oxide, or for any precursor on a layer. These are calculated steps on ideal slabs, and no forecast of whether or where a film grows, even where the methods agree. A rule that we built on such steps called 22 of 50 published cases of selective deposition rightly (44%), where always saying “no selectivity” gets 25."], "members": [{"member": "BuSH [butanethiol]", "note": "BuSH + OH* → C₄H₉S* + H₂O, up to 5.8 per nm².", "r²SCAN+rVV10": -0.12, "rev-vdW-DF2": -0.07, "optB88-vdW": -0.17, "HSE06-D3(BJ)": -0.42, "ωB97M-V": -0.19}, {"member": "SiMe₃(NMe₂) [(dimethylamino)trimethylsilane]", "note": "SiMe₃(NMe₂) + H* → SiC₃H₉* + C₂H₇N, up to 2.5 per nm². Its own record lists a doubt.", "r²SCAN+rVV10": -1.18, "rev-vdW-DF2": -1.03, "optB88-vdW": -1.21, "HSE06-D3(BJ)": -1.36, "ωB97M-V": -1.21}, {"member": "aniline", "note": "aniline + OH* → C₆H₆N* + H₂O, up to 3.3 per nm². Its own record lists a doubt.", "r²SCAN+rVV10": 0.36, "rev-vdW-DF2": 0.44, "optB88-vdW": 0.32, "HSE06-D3(BJ)": 0.14, "ωB97M-V": 0.32}], "agreement": {"margin": 0.03, "all methods": {"on_each_member's_sign": {"agree": 3, "disagree": 0}, "on_each_pair's_order": {"agree": 3, "disagree": 0}}, "rev-vdW-DF2 against r²SCAN+rVV10": {"on_each_member's_sign": {"agree": 3, "disagree": 0}, "on_each_pair's_order": {"agree": 3, "disagree": 0}, "mean_difference": 0.0933, "mean_absolute_difference_as_percent_of_the_mean_size": 16.9, "mean_absolute_difference_in_changes_between_members_as_percent_of_their_mean_size": 6.5}, "optB88-vdW against r²SCAN+rVV10": {"on_each_member's_sign": {"agree": 3, "disagree": 0}, "on_each_pair's_order": {"agree": 3, "disagree": 0}, "mean_difference": -0.04, "mean_absolute_difference_as_percent_of_the_mean_size": 7.2, "mean_absolute_difference_in_changes_between_members_as_percent_of_their_mean_size": 1.3}, "HSE06-D3(BJ) against r²SCAN+rVV10": {"on_each_member's_sign": {"agree": 3, "disagree": 0}, "on_each_pair's_order": {"agree": 3, "disagree": 0}, "mean_difference": -0.233, "mean_absolute_difference_as_percent_of_the_mean_size": 42.2, "mean_absolute_difference_in_changes_between_members_as_percent_of_their_mean_size": 7.8}, "ωB97M-V against r²SCAN+rVV10": {"on_each_member's_sign": {"agree": 3, "disagree": 0}, "on_each_pair's_order": {"agree": 3, "disagree": 0}, "mean_difference": -0.0467, "mean_absolute_difference_as_percent_of_the_mean_size": 8.4, "mean_absolute_difference_in_changes_between_members_as_percent_of_their_mean_size": 2.6}}}]}